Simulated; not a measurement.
{"formula": "MnTiF6·6H2O", "space_group": "R-3", "property": "effective masses", "method": {"name": "r²SCAN+U+rVV10 without spin–orbit coupling or phonons, as the bare bands' conductivity masses, averaged over each edge's carriers at 300 K", "program": "The DFT code and BoltzTraP2 26.3.1"}, "notes": ["A carrier's mass is the harmonic mean over directions.", "The distance to the next band is the least at one k-point, among the states within 0.1 eV of the edge.", "A density-of-states mass is that of one band with both spins which would hold as many carriers.", "The moments are held in their order, which a real crystal may have lost at 300 K. Another order, even of nearly the same energy, can halve or double a heavy mass.", "Values are capped at 50 mₑ. A heavier mass is only rough, and the interpolation's noise can make it far too light.", "These masses can depend strongly on the U, and with the same U two codes differed by a quarter in one of our tests. Real carriers in such a crystal may hop as small polarons, which are left out.", "Coordinates of k are in the reciprocal axes of the conventional cell.", "The remaining notes are on the crystal's structure and ground state.", "In our tests on oxides of divalent Mn or Ni, the gap in r²SCAN with a U was mostly too narrow, by up to 1.8 eV.", "r²SCAN+U+rVV10 can choose the wrong magnetic order, or give one to a crystal that really has none."], "caution": "Some of these results are doubtful; see the notes after them.", "values": {"electron_mass_mₑ": "over 50", "electron_masses_by_direction_mₑ": {"in the ab plane": "over 50", "along c": "over 50"}, "electron_density_of_states_mass_mₑ": 36, "effective_density_of_conduction_states_at_300_K_per_cm3": 5.3e+21, "conduction_bottom_at": "zone-boundary point k = (0, 1, 0.5)", "distance_to_the_next_conduction_band_of_its_spin_eV": 0.0, "distance_to_the_conduction_bottom_of_the_other_spin_eV": 0.01, "hole_mass_mₑ": "over 50", "hole_masses_by_direction_mₑ": {"in the ab plane": "over 50", "along c": "over 50"}, "hole_density_of_states_mass_mₑ": 23, "effective_density_of_valence_states_at_300_K_per_cm3": 2.7e+21, "valence_top_at": "zone-boundary point k = (0, 1, 0.5)", "distance_to_the_next_valence_band_of_its_spin_eV": 0.0, "distance_to_the_valence_top_of_the_other_spin_eV": 2.32}, "structure": {"cell": {"a": 9.576, "c": 9.806}, "sites": [["Mn", "3a", 0, 0, 0], ["Ti", "3b", 0, 0, 0.5], ["O", "18f", -0.0007, 0.1855, 0.1259], ["H", "18f", -0.0356, 0.1658, 0.2205], ["H", "18f", 0.0376, 0.4587, 0.7835], ["F", "18f", 0.0942, 0.9091, 0.6097]], "relaxed_in": "r²SCAN+U+rVV10 (U = 1.7 eV on Mn and 1.4 eV on Ti)", "starting_structure": "a measured one from the Crystallography Open Database"}, "ground_state": {"method": "r²SCAN+U+rVV10", "program": "dft", "energy_above_hull_meV_per_atom": 0, "magnetic_order": "ferromagnetic", "kind_of_order_is_decided_in_this_method": false}, "notes_on_the_results": {"notes": ["Electrons, whose edge lies at the zone-boundary point k = (0, 1, 0.5): 160 mₑ in the ab plane and 190 along c, with a harmonic mean of 170. Their density-of-states mass, that of one band with both spins which would hold as many carriers as all their valleys do, is 35.5 mₑ. At the edge's own wavevector, the next band of its spin lies 0.07 eV higher. Among the states within 0.1 eV of the edge, that vertical distance falls to zero. The other spin's edge lies about 0.01 eV higher.", "Holes, whose edge lies at the zone-boundary point k = (0, 1, 0.5): 90 mₑ in the ab plane and 130 along c, with a harmonic mean of 100. Their density-of-states mass, that of one band with both spins which would hold as many carriers as all their valleys do, is 22.5 mₑ. Two bands of one spin meet at the edge, to within 5 meV. The other spin's edge lies about 2.32 eV lower.", "The remaining notes are on the crystal's structure and ground state.", "The crystal's relaxation moved far from the starting structure.", "Its volume ends 5% smaller than in the measured structure from which it began. The calculation leaves out thermal and zero-point expansion.", "The magnetic order is undecided, since the lowest states are too close to rank with confidence."], "on_the_method": {"known_error": "We have no test on magnets or on crystals of molecules or on bands as narrow as its electrons' and holes', whose masses depend strongly on the functional and the U, and whose real carriers often hop as small polarons."}}, "run_times": {"this_property": ["r²SCAN+U+rVV10 single point with band energies, 5 runs (26 atoms, 160 k-points, spin-polarised): from 10 s (bands at 1 k-point) to 50 s (bands at 320 k-points) on 16 vCPUs (AMD EPYC), summing to 2.2 min.", "BoltzTraP2, band interpolation and Boltzmann transport (26 atoms, 8 bands, 46 irreducible k-points): 5 s on 4 vCPUs (AMD EPYC).", "Together these used 36 vCPU-minutes."]}}